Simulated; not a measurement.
{"formula": "Pr3Ga3Ge2O10S3", "space_group": "P-62c", "property": "an insulator's quasiparticle gap, as photoemission measures it", "method": {"name": "G₀W₀, starting from the crystal as relaxed in r²SCAN", "program": "dft", "settings": {"start": "r²SCAN"}, "as_run": ["G₀W₀ from r²SCAN, by the DFT code, on the structure that r²SCAN relaxed in the DFT code, with the screening's full dependence on frequency and without spin–orbit coupling or phonons."], "by_quantity": ["band gap: G₀W₀ from r²SCAN"], "in_general": "One step of many-body perturbation theory corrects a starting functional's band edges for screened exchange and correlation. Excitons, phonons and spin–orbit coupling, which usually lower absorption edges, are left out. Started from r²SCAN it averaged 0.1 eV above 24 simple solids' measured gaps, and started from HSE06 0.3, scattering by 0.2. From r²SCAN, shallow filled d levels left gaps too narrow, by 1.4 eV in CuCl and 0.5 in ZnO, probably partly because our basis is incomplete. The DFT code calculates the quasiparticle levels. Our own scripts extrapolate them in plane waves and k-points, interpolate the corrections onto the crystal's denser bands, and for heavy atoms may estimate spin–orbit coupling from its effect in r²SCAN.", "caveats": ["The starting structure is from Yan et al., Dalton Transactions, 2025, doi:10.1039/d5dt01100k, with one misprinted coordinate corrected.", "Our PAW files hold the 4f electrons of Pr in the core, as those of a trivalent ion, so its 4f moments and levels are left out unless a method treats that shell by name."]}, "notes": ["G₀W₀ from r²SCAN, by the DFT code, on the structure that r²SCAN relaxed in the DFT code, with the screening's full dependence on frequency and without spin–orbit coupling or phonons.", "The 4f electrons of Pr are held in the core, so this is the gap between the other bands, and any 4f level inside it is missed. There is no harder PAW file with that core, so every run has the usual one for Pr."], "values": {"band_gap_by_G₀W₀_from_r²SCAN_in_eV": 5.28, "least_direct_gap_by_G₀W₀_from_r²SCAN_in_eV": null, "excess_of_the_least_direct_gap_over_the_band_gap_by_G₀W₀_from_r²SCAN_in_eV": null}, "structure": {"cell": {"a": 10.102, "c": 7.416}, "sites": [["Pr", "6h", 0.0299, 0.3851, 0.25], ["Ga", "6g", 0.8103, 0, 0], ["Ge", "4f", "1/3", "2/3", 0.008], ["O", "2c", "1/3", "2/3", 0.25], ["O", "6g", 0.177, 0, 0], ["O", "12i", 0.1599, 0.5043, 0.536], ["S", "6h", 0.0183, 0.6925, 0.25]], "relaxed_in": "r²SCAN", "starting_structure": "a measured one, from a paper's table"}, "notes_on_the_results": {"notes": ["Band gap by G₀W₀: 5.28 eV. Whether it is direct is left open, since the calculated cell is nearly 2 copies of a smaller one, whose bands it folds together.", "In r²SCAN, G₀W₀'s two edge states lie 3.74 eV apart. With bare exact exchange in place of r²SCAN's exchange and correlation they would lie 11.9 eV apart, so screening takes back 6.6 eV. The quasiparticles' weights Z are 0.78 at the top and 0.83 at the bottom.", "Convergence: 12 k-points, with the screening and the empty bands cut off at 100 eV, give an unconverged 5.10 eV. Extrapolating the mesh, from 6 and 12 points, changes that by 0.00 eV. Extrapolating the basis, by runs with harder PAW files and cutoffs of up to 260 eV on a coarser mesh, and by a remainder that is fitted to higher cutoffs in small cells, changes it by +0.18 eV. The numerical error is about ±0.06 eV, mostly from the basis."], "on_the_method": {"caveats": ["The numerical error is about ±0.06 eV, mostly from the basis."], "uncertainty_of_the_calculation": {"band gap": "0.06 eV"}}}, "run_times": {"this_calculation": ["G₀W₀@r²SCAN quasiparticle energies with their ground state, 4 runs (42 atoms): from 86 s (2 k-points, 1,803 bands, 105 eV screening cutoff) to 3.8 min (12 k-points, 1,666 bands, 100 eV screening cutoff) on 16 vCPUs, summing to 11 min.", "G₀W₀@r²SCAN quasiparticle energies with their ground state (42 atoms, 2 k-points, 1,666 bands, 100 eV screening cutoff): 88 s on 4 vCPUs (AMD EPYC).", "G₀W₀@r²SCAN quasiparticle energies with their ground state (42 atoms, 2 k-points, 6,441 bands, 260 eV screening cutoff): 6.7 min on 60 vCPUs (AMD EPYC).", "r²SCAN single point with band energies (42 atoms, 3×3×3 k-mesh, bands at 4 k-points): 14 s on 16 vCPUs (Intel Xeon).", "Together these used 9.7 vCPU-hours."]}}